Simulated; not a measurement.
{"formula": "Ca4Mg3H14", "space_group": "P-62m", "property": "electronic permittivity and Born charges", "method": {"name": "HSE06 perturbation theory, with the ions held, on the structure from r²SCAN", "program": "dft", "known_error": "In our tests of HSE06 on 19 crystals without moments, the electronic permittivity was typically 2% from the measured one, and at worst 35% too low."}, "notes": ["The indices and the reflectance, at normal incidence, hold well below the gap and above the vibrations, and the polarisability is by Clausius and Mossotti's relation. A single permittivity is a mean over directions, and the single index and the reflectance follow from the mean electronic permittivity. The principal indices are listed lowest first, and the birefringence is their spread.", "Tensors have x along a and y in the plane of a and b, and a Born tensor is that of the atom at its site's listed position, with a row for each direction of the field. An element's sites are numbered in the structure's order.", "The structure's stability wasn't tested in HSE06.", "The remaining notes are on the crystal's structure and ground state.", "The gap in r²SCAN is typically 20 to 30% too narrow, by our tests."], "values": {"electronic_permittivity": 3.99, "refractive_index": 2.0, "principal_refractive_indices": [1.957, 2.017, 2.017], "birefringence": 0.06, "reflectance_below_the_gap": 0.111, "electronic_polarisability_Å3_per_formula_unit": 27.3, "electronic_permittivity_tensor": [[4.07, 0, 0], [0, 4.07, 0], [0, 0, 3.83]], "born_charges_e": [{"site": "Ca1", "mean": 2.12, "tensor": [[2.16, -0.01, 0], [0.01, 2.16, 0], [0, 0, 2.02]]}, {"site": "Ca2", "mean": 1.85, "tensor": [[1.82, 0, 0], [0, 1.82, 0], [0, 0, 1.91]]}, {"site": "Mg", "mean": 1.88, "tensor": [[2.11, 0, 0], [0, 1.85, 0], [0, 0, 1.67]]}, {"site": "H1", "mean": -0.94, "tensor": [[-1.03, 0, 0], [0, -1.03, 0], [0, 0, -0.74]]}, {"site": "H2", "mean": -0.98, "tensor": [[-1.12, 0, 0], [0, -0.93, 0], [0, 0, -0.87]]}, {"site": "H3", "mean": -1.01, "tensor": [[-1.09, 0, 0], [0, -1.07, 0], [0, 0, -0.86]]}, {"site": "H4", "mean": -0.96, "tensor": [[-0.96, 0, 0.08], [0, -0.89, 0], [0.03, 0, -1.03]]}]}, "structure": {"cell": {"a": 6.208, "c": 6.859}, "sites": [["Ca", "2c", "1/3", "2/3", 0], ["Ca", "2e", 0, 0, 0.2334], ["Mg", "3g", 0.4419, 0, 0.5], ["H", "2d", "1/3", "2/3", 0.5], ["H", "3f", 0.7372, 0, 0], ["H", "3g", 0.7691, 0, 0.5], ["H", "6i", 0.3883, 0, 0.2247]], "relaxed_in": "r²SCAN", "starting_structure": "a calculated one from the Materials Project"}, "ground_state": {"method": "r²SCAN", "program": "dft", "energy_above_hull_meV_per_atom": 1, "magnetic_order": "none"}, "run_times": {"this_property": ["HSE06 single point (21 atoms, 3×3×3 k-mesh): 14 s on 16 vCPUs (AMD EPYC).", "HSE06 DFPT permittivity and Born charges with their ground state (21 atoms, 3×3×3 k-mesh, further k-points of its own for the field's response): 41 s on 16 vCPUs (AMD EPYC).", "Together these used 15 vCPU-minutes."]}}